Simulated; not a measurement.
{"material": "amorphous B₀.₉Ti₀.₁O₁.₅₅ on InGaAs₂", "family": "amorphous insulators on silicon, germanium and other cubic channels", "design": {"channel": "InGaAs2", "host": "B", "guest": "Ti", "share": 0.1, "nitrogen": 0}, "what": "one periodic stack of amorphous B₀.₉Ti₀.₁O₁.₅₅ and InGaAs₂(001), with two interfaces", "formula": "Ga24In24Ti7As40B62O119", "method": "A stack is periodic, with two abrupt interfaces on InGaAs₂(001), and has no native oxide, interlayer, hydrogen or fixed charge. Both of the channel's faces end in Ga and In. The insulator has just enough extra anions to take the electrons of the faces' cut bonds. The channel is an unstrained, ordered cell of eight atoms, and not a random alloy. The insulator was melted and quenched between the faces by the learned potential PET-MAD, with every mass set to 25 u, under restraints that keep the channel whole, its back bonds free of anions, the anions apart and the film unpolarised. Then r²SCAN relaxed it for up to about eight steps at one k-point, with the channel's inner planes held, and lined up the two sides by the potentials at their atoms. The insulator's edges are medians over 6 cells of the glass alone, which PET-MAD quenched and r²SCAN relaxed. They are from PBE0 with 1/ε∞ of exact exchange, in one snapshot of PET-MAD's zero-point and 300 K vibrations. The channel's edges are HSE06's at r²SCAN's lattice, with the valence edge raised as spin–orbit coupling raises r²SCAN's. The code is our DFT code, but for the channel's lattice and spin–orbit shift and the glass's ε∞, which are VASP's.", "check_against_measurements": {"summary": "This method failed its check, against internal photoemission from one group on 12 channels and photoemission from seven groups on silicon. Between channels, a change in the insulator's conduction edge over the channel's valence edge was 0.68 eV off (root mean square), where 0.5 was allowed and predicting no change gives 0.70. A change of insulator was 0.69 eV off for electrons, against 0.64, and 0.87 for holes, against 0.92. Without silica, both were about twice as far off as predicting no change. Against internal photoemission, the conduction edges of insulators other than silica lay 0.5 eV too low on silicon, on average, and 0.5 eV too high on germanium. Barriers for holes were 0.7 eV too high on average, and Al₂O₃'s and HfO₂'s on silicon 0.9 to 2.3 eV too high. Nine of the alloy channels weren't compared, SiGe among them. The channel's gap, which the barrier for electrons subtracts, is unchecked, as are the density, the permittivity and the bonds.", "properties": {}}, "caveats": ["The potential feels no long-range field, and it sets where the ions near the interface end up, and so the interface's dipole. Melting eight pairs again in r²SCAN moved their mean barriers by up to 0.7 eV, and the standard errors leave that out.", "A stack has a gap if r²SCAN gives it over 0.3 eV at its one k-point. The others are averaged in, and the mean is unsound if they are the majority.", "By our own rule, a cell is partly crystallised if its cations' strongest Bragg peak is over half a perfect crystal's. Glassy ones have 0.15 to 0.4 of it, and some lie between.", "The hybrid's gaps of these glasses can miss those of real films by about 2 eV either way. Silica's is 9.9 eV against a measured 8.9 (Afanas'ev and Stesmans, 2000)."], "this_stack": {"electron_barrier_ev": 4.155, "hole_barrier_ev": 3.996, "r2scan_gap_at_one_k_point_ev": 1.427}, "mean_of_all_stacks": {"electron_barrier_ev": 3.968, "hole_barrier_ev": 4.183, "percent_with_a_gap": 100.0}, "partly_crystallised": false, "strongest_bragg_peak_of_the_cations": 0.121, "mean_atom_of_the_channel_faces": {"bonds_to_insulator_anions": 2.188, "bonds_to_insulator_cations": 0.0, "bonds_along_the_face": 0.0, "share_with_under_four_bonds": 0.0}, "largest_force_left_ev_angstrom": 0.17, "quench_ps": 13.8, "structure_from_learned_potential": {"lattice_angstrom": [[11.782, 0.0, 0.0], [0.0, 11.782, 0.0], [0.0, 0.0, 37.141]], "sites_fractional": [["Ga", 0.0312, 0.0229, 0.396], ["In", 0.2609, 0.2613, 0.3973], ["Ga", 0.0159, 0.5246, 0.3785], ["In", 0.2719, 0.7707, 0.396], ["Ga", 0.4984, 0.0036, 0.3843], ["In", 0.7226, 0.2169, 0.4073], ["Ga", 0.5367, 0.5233, 0.3883], ["In", 0.7534, 0.746, 0.3963], ["As", 0.1226, 0.3708, 0.3532], ["As", 0.3817, 0.1376, 0.353], ["As", 0.1231, 0.8809, 0.3568], ["As", 0.3915, 0.6304, 0.3559], ["As", 0.6296, 0.3651, 0.3587], ["As", 0.8811, 0.126, 0.362], ["As", 0.6264, 0.8758, 0.3543], ["As", 0.8811, 0.6438, 0.3498], ["Ga", 0.9972, 0.2492, 0.318], ["In", 0.2523, 0.0038, 0.3157], ["Ga", 0.0082, 0.7603, 0.315], ["In", 0.2541, 0.5032, 0.3166], ["Ga", 0.5052, 0.2552, 0.3163], ["In", 0.758, 0.0069, 0.317], ["Ga", 0.5044, 0.7545, 0.3163], ["In", 0.7517, 0.4988, 0.3162], ["As", 0.1151, 0.125, 0.2776], ["As", 0.385, 0.375, 0.2776], ["As", 0.1151, 0.625, 0.2776], ["As", 0.385, 0.875, 0.2776], ["As", 0.6151, 0.125, 0.2776], ["As", 0.885, 0.375, 0.2776], ["As", 0.6151, 0.625, 0.2776], ["As", 0.885, 0.875, 0.2776], ["Ga", 0.0, 0.0, 0.2379], ["In", 0.25, 0.25, 0.2379], ["Ga", 0.0, 0.5, 0.2379], ["In", 0.25, 0.75, 0.2379], ["Ga", 0.5, 0.0, 0.2379], ["In", 0.75, 0.25, 0.2379], ["Ga", 0.5, 0.5, 0.2379], ["In", 0.75, 0.75, 0.2379], ["As", 0.1151, 0.375, 0.1983], ["As", 0.385, 0.125, 0.1983], ["As", 0.1151, 0.875, 0.1983], ["As", 0.385, 0.625, 0.1983], ["As", 0.6151, 0.375, 0.1983], ["As", 0.885, 0.125, 0.1983], ["As", 0.6151, 0.875, 0.1983], ["As", 0.885, 0.625, 0.1983], ["Ga", 0.0, 0.25, 0.1586], ["In", 0.25, 0.0, 0.1586], ["Ga", 0.0, 0.75, 0.1586], ["In", 0.25, 0.5, 0.1586], ["Ga", 0.5, 0.25, 0.1586], ["In", 0.75, 0.0, 0.1586], ["Ga", 0.5, 0.75, 0.1586], ["In", 0.75, 0.5, 0.1586], ["As", 0.1151, 0.125, 0.119], ["As", 0.385, 0.375, 0.119], ["As", 0.1151, 0.625, 0.119], ["As", 0.385, 0.875, 0.119], ["As", 0.6151, 0.125, 0.119], ["As", 0.885, 0.375, 0.119], ["As", 0.6151, 0.625, 0.119], ["As", 0.885, 0.875, 0.119], ["Ga", 0.9948, 0.0026, 0.0799], ["In", 0.2528, 0.2479, 0.079], ["Ga", 0.0008, 0.4986, 0.0797], ["In", 0.2524, 0.7484, 0.0797], ["Ga", 0.508, 0.9914, 0.08], ["In", 0.7438, 0.254, 0.0789], ["Ga", 0.4954, 0.4987, 0.0781], ["In", 0.7509, 0.7528, 0.0776], ["As", 0.1195, 0.3776, 0.0399], ["As", 0.3853, 0.1068, 0.0426], ["As", 0.1056, 0.8669, 0.0429], ["As", 0.3927, 0.6338, 0.0384], ["As", 0.5958, 0.3608, 0.0372], ["As", 0.8781, 0.1278, 0.0405], ["As", 0.6168, 0.8752, 0.0351], ["As", 0.8821, 0.6168, 0.04], ["Ga", 0.984, 0.2653, 0.0037], ["In", 0.253, 0.9731, 0.0055], ["Ga", 0.008, 0.7325, 0.0011], ["In", 0.2458, 0.5192, 0.0028], ["Ga", 0.4937, 0.2106, 0.9979], ["In", 0.7391, 0.0163, 0.9964], ["Ga", 0.528, 0.727, 0.993], ["In", 0.7226, 0.5063, 0.0044], ["O", 0.7493, 0.0185, 0.8688], ["B", 0.3966, 0.376, 0.8886], ["B", 0.0685, 0.0881, 0.7026], ["O", 0.2952, 0.2558, 0.5982], ["O", 0.4329, 0.9471, 0.6472], ["O", 0.9966, 0.1424, 0.7261], ["O", 0.9455, 0.6774, 0.5392], ["B", 0.1325, 0.6134, 0.4358], ["O", 0.2953, 0.8169, 0.6258], ["B", 0.1686, 0.3657, 0.5418], ["B", 0.4325, 0.4139, 0.4444], ["O", 0.6122, 0.3173, 0.9392], ["O", 0.9451, 0.5985, 0.6995], ["O", 0.0295, 0.194, 0.9626], ["O", 0.9483, 0.8786, 0.8066], ["B", 0.0538, 0.5788, 0.6876], ["B", 0.3132, 0.7211, 0.5384], ["B", 0.049, 0.857, 0.8023], ["O", 0.3702, 0.3864, 0.4153], ["O", 0.7793, 0.6439, 0.9031], ["O", 0.627, 0.1066, 0.7259], ["O", 0.7643, 0.8224, 0.8789], ["O", 0.6176, 0.6435, 0.41], ["O", 0.5648, 0.0809, 0.6661], ["O", 0.181, 0.1144, 0.7027], ["O", 0.6786, 0.0388, 0.7831], ["O", 0.3137, 0.1631, 0.5223], ["O", 0.3036, 0.6057, 0.5435], ["B", 0.7053, 0.0993, 0.7527], ["O", 0.9565, 0.3581, 0.6401], ["O", 0.3421, 0.7905, 0.5654], ["O", 0.2412, 0.9592, 0.6663], ["B", 0.1234, 0.7187, 0.728], ["B", 0.4908, 0.0959, 0.5653], ["O", 0.7167, 0.0094, 0.5044], ["B", 0.9773, 0.2764, 0.5466], ["O", 0.8391, 0.9781, 0.5533], ["B", 0.0638, 0.9888, 0.4693], ["B", 0.4572, 0.0415, 0.6675], ["O", 0.8007, 0.2607, 0.4556], ["O", 0.5898, 0.0548, 0.5519], ["O", 0.1414, 0.6458, 0.7001], ["O", 0.0268, 0.0073, 0.6794], ["O", 0.4858, 0.2026, 0.5806], ["B", 0.7684, 0.7307, 0.5961], ["O", 0.5282, 0.7217, 0.8044], ["O", 0.7249, 0.8553, 0.7613], ["B", 0.892, 0.8765, 0.626], ["O", 0.395, 0.0319, 0.5626], ["B", 0.9041, 0.4505, 0.9586], ["O", 0.4905, 0.7904, 0.9499], ["O", 0.6613, 0.7537, 0.6063], ["B", 0.1094, 0.9774, 0.5303], ["O", 0.8205, 0.535, 0.5202], ["Ti", 0.74, 0.2998, 0.5114], ["B", 0.3376, 0.1783, 0.8822], ["O", 0.9802, 0.2709, 0.5833], ["O", 0.6779, 0.63, 0.4868], ["B", 0.9168, 0.2838, 0.456], ["B", 0.395, 0.2802, 0.5823], ["B", 0.8471, 0.6203, 0.5437], ["Ti", 0.5939, 0.3668, 0.5912], ["O", 0.6095, 0.5016, 0.6145], ["O", 0.1114, 0.0936, 0.473], ["O", 0.35, 0.7869, 0.7888], ["O", 0.1684, 0.559, 0.9197], ["O", 0.6328, 0.1891, 0.5057], ["O", 0.8274, 0.2181, 0.6209], ["B", 0.755, 0.743, 0.7646], ["O", 0.8521, 0.9983, 0.956], ["O", 0.6862, 0.4651, 0.901], ["B", 0.242, 0.7979, 0.7781], ["O", 0.6865, 0.4281, 0.4888], ["O", 0.8858, 0.3736, 0.9848], ["O", 0.4969, 0.4233, 0.8983], ["O", 0.357, 0.9064, 0.9194], ["O", 0.0151, 0.7384, 0.7404], ["O", 0.4874, 0.9913, 0.4657], ["Ti", 0.4294, 0.9549, 0.8796], ["B", 0.5988, 0.3985, 0.9125], ["O", 0.5321, 0.5646, 0.5489], ["Ti", 0.4049, 0.5046, 0.5263], ["B", 0.7376, 0.9093, 0.8563], ["O", 0.9398, 0.7132, 0.4746], ["Ti", 0.5515, 0.642, 0.4598], ["O", 0.6547, 0.6718, 0.8527], ["O", 0.4338, 0.5938, 0.4874], ["O", 0.0153, 0.9478, 0.4388], ["O", 0.938, 0.9659, 0.6081], ["O", 0.3936, 0.2043, 0.9599], ["B", 0.1052, 0.1753, 0.4449], ["B", 0.6403, 0.1254, 0.6899], ["O", 0.6395, 0.2811, 0.6291], ["B", 0.8546, 0.7957, 0.4724], ["O", 0.9885, 0.2125, 0.4393], ["O", 0.0676, 0.9228, 0.5001], ["O", 0.1282, 0.6195, 0.3995], ["O", 0.5039, 0.7911, 0.4579], ["O", 0.4359, 0.6805, 0.6101], ["B", 0.6353, 0.699, 0.8172], ["B", 0.6431, 0.2052, 0.9403], ["O", 0.3737, 0.0974, 0.6862], ["O", 0.0402, 0.0139, 0.557], ["O", 0.7729, 0.6413, 0.5711], ["O", 0.6945, 0.3473, 0.5568], ["O", 0.4048, 0.9035, 0.4144], ["B", 0.088, 0.5585, 0.9459], ["O", 0.2152, 0.7683, 0.7438], ["O", 0.5199, 0.4886, 0.437], ["O", 0.1574, 0.3348, 0.6366], ["B", 0.9385, 0.983, 0.5717], ["O", 0.8824, 0.2535, 0.5267], ["O", 0.2644, 0.179, 0.9114], ["O", 0.4189, 0.3788, 0.4797], ["B", 0.4881, 0.0964, 0.4485], ["O", 0.0774, 0.3055, 0.5292], ["O", 0.2587, 0.3851, 0.5193], ["B", 0.7261, 0.5309, 0.4989], ["O", 0.2025, 0.7006, 0.4504], ["O", 0.1899, 0.2665, 0.4522], ["Ti", 0.3077, 0.2617, 0.4854], ["O", 0.9445, 0.8226, 0.9678], ["O", 0.2928, 0.7662, 0.5043], ["B", 0.9966, 0.6948, 0.5065], ["O", 0.2997, 0.4534, 0.9554], ["O", 0.8182, 0.6933, 0.7381], ["B", 0.8882, 0.1017, 0.7295], ["B", 0.3901, 0.846, 0.9497], ["B", 0.3077, 0.0605, 0.5402], ["O", 0.434, 0.8521, 0.8435], ["O", 0.6216, 0.6173, 0.98], ["O", 0.1728, 0.4031, 0.577], ["B", 0.3596, 0.7611, 0.601], ["B", 0.7312, 0.7115, 0.877], ["O", 0.5663, 0.0066, 0.8948], ["O", 0.1587, 0.8383, 0.8017], ["O", 0.0829, 0.4956, 0.6645], ["B", 0.0906, 0.0996, 0.961], ["O", 0.8792, 0.8804, 0.6623], ["B", 0.2071, 0.3332, 0.6041], ["O", 0.81, 0.1512, 0.7511], ["O", 0.8071, 0.5104, 0.9495], ["O", 0.0562, 0.9892, 0.9591], ["B", 0.2644, 0.057, 0.6849], ["B", 0.7011, 0.9279, 0.789], ["O", 0.5699, 0.1054, 0.4199], ["B", 0.2012, 0.7219, 0.488], ["B", 0.9915, 0.4649, 0.4484], ["B", 0.6461, 0.0842, 0.5212], ["O", 0.2992, 0.4365, 0.8918], ["O", 0.6922, 0.1556, 0.9115], ["O", 0.4078, 0.1741, 0.4542], ["B", 0.7991, 0.9461, 0.5202], ["O", 0.7193, 0.6765, 0.7923], ["O", 0.7323, 0.1812, 0.6759], ["O", 0.323, 0.8424, 0.9794], ["O", 0.6235, 0.1483, 0.9729], ["O", 0.8543, 0.0048, 0.7112], ["O", 0.2228, 0.987, 0.5349], ["B", 0.2941, 0.1687, 0.9467], ["O", 0.9346, 0.4766, 0.417], ["O", 0.086, 0.5317, 0.4568], ["B", 0.9204, 0.2817, 0.6145], ["O", 0.4335, 0.3845, 0.5716], ["O", 0.8401, 0.8522, 0.5044], ["O", 0.0036, 0.4791, 0.9427], ["O", 0.3979, 0.2715, 0.8724], ["B", 0.0632, 0.3974, 0.6468], ["O", 0.1025, 0.6229, 0.9771], ["O", 0.2116, 0.1088, 0.9675], ["B", 0.9469, 0.936, 0.9607], ["B", 0.2586, 0.4838, 0.9229], ["B", 0.755, 0.542, 0.9168], ["B", 0.6701, 0.0587, 0.892], ["B", 0.7327, 0.228, 0.6421], ["B", 0.9239, 0.6779, 0.726], ["B", 0.4649, 0.8925, 0.4475], ["O", 0.6942, 0.8837, 0.8233], ["B", 0.3233, 0.9066, 0.6465], ["O", 0.142, 0.127, 0.4095], ["Ti", 0.5701, 0.6301, 0.5922], ["O", 0.1116, 0.6904, 0.5079], ["O", 0.794, 0.818, 0.4429], ["O", 0.9571, 0.3832, 0.4717], ["O", 0.8649, 0.7805, 0.607], ["B", 0.4371, 0.7866, 0.8134], ["O", 0.3538, 0.0798, 0.864], ["B", 0.9201, 0.9646, 0.684]]}, "structure_after_r2scan": {"lattice_angstrom": [[11.782, 0.0, 0.0], [0.0, 11.782, 0.0], [0.0, 0.0, 37.141]], "sites_fractional": [["Ga", 0.0184, 0.0148, 0.3968], ["In", 0.2482, 0.2474, 0.3971], ["Ga", 0.0127, 0.5211, 0.3807], ["In", 0.2679, 0.7632, 0.3969], ["Ga", 0.4945, 0.9997, 0.3856], ["In", 0.7184, 0.2123, 0.4092], ["Ga", 0.5293, 0.5205, 0.3901], ["In", 0.7482, 0.7363, 0.4001], ["As", 0.1185, 0.3683, 0.354], ["As", 0.3788, 0.1319, 0.3533], ["As", 0.1182, 0.8751, 0.3583], ["As", 0.3902, 0.6302, 0.3559], ["As", 0.6235, 0.3617, 0.3609], ["As", 0.8757, 0.1258, 0.3623], ["As", 0.6246, 0.87, 0.3567], ["As", 0.8789, 0.6415, 0.3518], ["Ga", 0.9941, 0.2468, 0.3181], ["In", 0.2477, 0.9983, 0.3165], ["Ga", 0.0051, 0.757, 0.3156], ["In", 0.2524, 0.5007, 0.3173], ["Ga", 0.5025, 0.2529, 0.317], ["In", 0.754, 0.0028, 0.3179], ["Ga", 0.5035, 0.7538, 0.3165], ["In", 0.7485, 0.4949, 0.3179], ["As", 0.1151, 0.125, 0.2776], ["As", 0.385, 0.375, 0.2776], ["As", 0.1151, 0.625, 0.2776], ["As", 0.385, 0.875, 0.2776], ["As", 0.6151, 0.125, 0.2776], ["As", 0.885, 0.375, 0.2776], ["As", 0.6151, 0.625, 0.2776], ["As", 0.885, 0.875, 0.2776], ["Ga", 0.0, 0.0, 0.2379], ["In", 0.25, 0.25, 0.2379], ["Ga", 0.0, 0.5, 0.2379], ["In", 0.25, 0.75, 0.2379], ["Ga", 0.5, 0.0, 0.2379], ["In", 0.75, 0.25, 0.2379], ["Ga", 0.5, 0.5, 0.2379], ["In", 0.75, 0.75, 0.2379], ["As", 0.1151, 0.375, 0.1983], ["As", 0.385, 0.125, 0.1983], ["As", 0.1151, 0.875, 0.1983], ["As", 0.385, 0.625, 0.1983], ["As", 0.6151, 0.375, 0.1983], ["As", 0.885, 0.125, 0.1983], ["As", 0.6151, 0.875, 0.1983], ["As", 0.885, 0.625, 0.1983], ["Ga", 0.0, 0.25, 0.1586], ["In", 0.25, 0.0, 0.1586], ["Ga", 0.0, 0.75, 0.1586], ["In", 0.25, 0.5, 0.1586], ["Ga", 0.5, 0.25, 0.1586], ["In", 0.75, 0.0, 0.1586], ["Ga", 0.5, 0.75, 0.1586], ["In", 0.75, 0.5, 0.1586], ["As", 0.1151, 0.125, 0.119], ["As", 0.385, 0.375, 0.119], ["As", 0.1151, 0.625, 0.119], ["As", 0.385, 0.875, 0.119], ["As", 0.6151, 0.125, 0.119], ["As", 0.885, 0.375, 0.119], ["As", 0.6151, 0.625, 0.119], ["As", 0.885, 0.875, 0.119], ["Ga", 0.9942, 0.004, 0.0803], ["In", 0.2523, 0.249, 0.0791], ["Ga", 0.0002, 0.4998, 0.0798], ["In", 0.2535, 0.748, 0.0798], ["Ga", 0.5064, 0.9935, 0.0799], ["In", 0.7448, 0.2534, 0.079], ["Ga", 0.4944, 0.5001, 0.0783], ["In", 0.75, 0.7543, 0.0778], ["As", 0.1219, 0.3819, 0.0403], ["As", 0.3828, 0.1078, 0.0422], ["As", 0.1063, 0.8695, 0.044], ["As", 0.3951, 0.6368, 0.0381], ["As", 0.593, 0.3607, 0.0384], ["As", 0.882, 0.13, 0.0402], ["As", 0.619, 0.8812, 0.0355], ["As", 0.8816, 0.6189, 0.0404], ["Ga", 0.988, 0.2706, 0.0043], ["In", 0.2492, 0.9749, 0.0047], ["Ga", 0.005, 0.7406, 0.0028], ["In", 0.2433, 0.5267, 0.0027], ["Ga", 0.4917, 0.2144, 0.9981], ["In", 0.7392, 0.0243, 0.9959], ["Ga", 0.533, 0.7336, 0.9943], ["In", 0.72, 0.5064, 0.0068], ["O", 0.7624, 0.033, 0.8733], ["B", 0.3823, 0.3826, 0.8882], ["B", 0.0724, 0.0582, 0.7134], ["O", 0.2897, 0.227, 0.6043], ["O", 0.4249, 0.9346, 0.6513], ["O", 0.9961, 0.1287, 0.7301], ["O", 0.9442, 0.6508, 0.5407], ["B", 0.1305, 0.608, 0.4387], ["O", 0.2848, 0.7993, 0.6346], ["B", 0.164, 0.3446, 0.5462], ["B", 0.4146, 0.4042, 0.4458], ["O", 0.613, 0.3343, 0.942], ["O", 0.9529, 0.5873, 0.705], ["O", 0.0323, 0.2023, 0.9625], ["O", 0.967, 0.8678, 0.8142], ["B", 0.0606, 0.5613, 0.6934], ["B", 0.2964, 0.694, 0.5442], ["B", 0.0652, 0.8378, 0.8099], ["O", 0.3693, 0.3557, 0.4167], ["O", 0.7851, 0.6573, 0.9106], ["O", 0.6192, 0.1094, 0.7285], ["O", 0.7789, 0.8373, 0.8849], ["O", 0.6209, 0.6242, 0.4145], ["O", 0.5587, 0.0698, 0.6693], ["O", 0.1852, 0.0819, 0.716], ["O", 0.6806, 0.0416, 0.785], ["O", 0.2785, 0.1426, 0.5237], ["O", 0.2972, 0.5779, 0.5481], ["B", 0.7012, 0.102, 0.754], ["O", 0.9505, 0.3507, 0.6447], ["O", 0.2987, 0.7628, 0.5731], ["O", 0.2493, 0.9223, 0.6825], ["B", 0.1367, 0.6957, 0.7345], ["B", 0.4673, 0.0553, 0.5593], ["O", 0.7341, 0.0037, 0.5106], ["B", 0.9659, 0.2699, 0.5501], ["O", 0.8217, 0.9294, 0.5623], ["B", 0.0283, 0.9856, 0.471], ["B", 0.4533, 0.0261, 0.6726], ["O", 0.7956, 0.2563, 0.4577], ["O", 0.5689, 0.0175, 0.5461], ["O", 0.1516, 0.6224, 0.7066], ["O", 0.0346, 0.965, 0.6945], ["O", 0.4617, 0.1529, 0.5786], ["B", 0.7716, 0.704, 0.6003], ["O", 0.5504, 0.7276, 0.8087], ["O", 0.7481, 0.8619, 0.7663], ["B", 0.8847, 0.8453, 0.6361], ["O", 0.3725, 0.9918, 0.5526], ["B", 0.9005, 0.4569, 0.9606], ["O", 0.4975, 0.801, 0.9517], ["O", 0.6623, 0.7383, 0.6041], ["B", 0.071, 0.9608, 0.5334], ["O", 0.8096, 0.5139, 0.523], ["Ti", 0.7294, 0.2892, 0.5143], ["B", 0.3379, 0.1843, 0.8808], ["O", 0.9659, 0.2693, 0.5869], ["O", 0.6733, 0.6188, 0.4899], ["B", 0.9115, 0.2792, 0.4572], ["B", 0.3869, 0.2395, 0.5849], ["B", 0.8455, 0.5947, 0.5469], ["Ti", 0.5784, 0.3786, 0.591], ["O", 0.6049, 0.5005, 0.6223], ["O", 0.0906, 0.0823, 0.474], ["O", 0.365, 0.771, 0.7952], ["O", 0.16, 0.5714, 0.9199], ["O", 0.6294, 0.1719, 0.5086], ["O", 0.8026, 0.2351, 0.6223], ["B", 0.7753, 0.7487, 0.7697], ["O", 0.8536, 0.0118, 0.9557], ["O", 0.6548, 0.503, 0.9072], ["B", 0.2561, 0.7737, 0.785], ["O", 0.6704, 0.4165, 0.4904], ["O", 0.8895, 0.3801, 0.9873], ["O", 0.4803, 0.4218, 0.9023], ["O", 0.3665, 0.9198, 0.9212], ["O", 0.0295, 0.7216, 0.7467], ["O", 0.494, 0.9719, 0.4654], ["Ti", 0.4407, 0.964, 0.8812], ["B", 0.584, 0.4167, 0.9168], ["O", 0.5274, 0.5228, 0.5591], ["Ti", 0.3969, 0.4762, 0.5304], ["B", 0.7539, 0.9227, 0.8613], ["O", 0.9225, 0.704, 0.4778], ["Ti", 0.5435, 0.63, 0.4637], ["O", 0.6729, 0.6855, 0.8582], ["O", 0.4466, 0.5767, 0.4978], ["O", 0.9862, 0.9441, 0.4395], ["O", 0.9158, 0.9404, 0.6176], ["O", 0.3958, 0.2093, 0.9593], ["B", 0.0946, 0.1636, 0.4459], ["B", 0.6279, 0.1286, 0.6921], ["O", 0.6082, 0.2767, 0.6271], ["B", 0.8268, 0.7745, 0.478], ["O", 0.9823, 0.2102, 0.4389], ["O", 0.0094, 0.9297, 0.5034], ["O", 0.1279, 0.6128, 0.4024], ["O", 0.48, 0.771, 0.4571], ["O", 0.4251, 0.6712, 0.6138], ["B", 0.6565, 0.7074, 0.8224], ["B", 0.6434, 0.2219, 0.9416], ["O", 0.3745, 0.0746, 0.6952], ["O", 0.0202, 0.9787, 0.566], ["O", 0.7839, 0.6112, 0.5772], ["O", 0.6818, 0.3392, 0.5587], ["O", 0.3989, 0.8977, 0.4144], ["B", 0.0822, 0.5712, 0.947], ["O", 0.2306, 0.7376, 0.7514], ["O", 0.4792, 0.4991, 0.4375], ["O", 0.1503, 0.3132, 0.6413], ["B", 0.9183, 0.9491, 0.5808], ["O", 0.8726, 0.2471, 0.5297], ["O", 0.2676, 0.1813, 0.9108], ["O", 0.4048, 0.3708, 0.4813], ["B", 0.4897, 0.0819, 0.4516], ["O", 0.0683, 0.293, 0.5332], ["O", 0.2535, 0.3644, 0.5232], ["B", 0.7155, 0.5166, 0.5012], ["O", 0.2017, 0.6931, 0.4535], ["O", 0.1854, 0.2489, 0.4542], ["Ti", 0.3001, 0.2423, 0.4874], ["O", 0.9375, 0.8355, 0.9715], ["O", 0.2916, 0.7396, 0.5097], ["B", 0.986, 0.6855, 0.5083], ["O", 0.2837, 0.4549, 0.9549], ["O", 0.831, 0.6951, 0.7423], ["B", 0.8834, 0.1, 0.7294], ["B", 0.3958, 0.8544, 0.9508], ["B", 0.2771, 0.0329, 0.5366], ["O", 0.4493, 0.8548, 0.8472], ["O", 0.626, 0.623, 0.9816], ["O", 0.1728, 0.3763, 0.5816], ["B", 0.3378, 0.743, 0.6074], ["B", 0.745, 0.7264, 0.8834], ["O", 0.5765, 0.0185, 0.8966], ["O", 0.173, 0.8117, 0.809], ["O", 0.086, 0.4765, 0.6703], ["B", 0.0924, 0.1072, 0.9612], ["O", 0.8851, 0.849, 0.6726], ["B", 0.2037, 0.3066, 0.6093], ["O", 0.8066, 0.152, 0.7507], ["O", 0.7967, 0.5033, 0.9513], ["O", 0.0569, 0.9964, 0.9607], ["B", 0.2693, 0.0257, 0.698], ["B", 0.7162, 0.9353, 0.793], ["O", 0.5642, 0.1004, 0.4218], ["B", 0.1974, 0.7141, 0.4911], ["B", 0.988, 0.4597, 0.4509], ["B", 0.6435, 0.0646, 0.5224], ["O", 0.2859, 0.4452, 0.8912], ["O", 0.6925, 0.1757, 0.9122], ["O", 0.4096, 0.1549, 0.462], ["B", 0.7858, 0.915, 0.5275], ["O", 0.7426, 0.6857, 0.7986], ["O", 0.7074, 0.1984, 0.6774], ["O", 0.3238, 0.8451, 0.9794], ["O", 0.6254, 0.16, 0.9735], ["O", 0.845, 0.0107, 0.7084], ["O", 0.1859, 0.9653, 0.5321], ["B", 0.2963, 0.173, 0.9461], ["O", 0.9324, 0.472, 0.4193], ["O", 0.0807, 0.5289, 0.4601], ["B", 0.905, 0.2838, 0.6179], ["O", 0.4252, 0.3453, 0.5738], ["O", 0.798, 0.8124, 0.5121], ["O", 0.9959, 0.4946, 0.9445], ["O", 0.3836, 0.283, 0.8691], ["B", 0.06, 0.3814, 0.6515], ["O", 0.1008, 0.634, 0.9783], ["O", 0.2133, 0.1153, 0.9673], ["B", 0.9458, 0.947, 0.9621], ["B", 0.2457, 0.4912, 0.9225], ["B", 0.7432, 0.5578, 0.9224], ["B", 0.6782, 0.0745, 0.8943], ["B", 0.705, 0.2375, 0.6425], ["B", 0.9358, 0.6688, 0.7311], ["B", 0.4585, 0.878, 0.447], ["O", 0.715, 0.8959, 0.8279], ["B", 0.3209, 0.8835, 0.6562], ["O", 0.1335, 0.1138, 0.4109], ["Ti", 0.5601, 0.6201, 0.5975], ["O", 0.1002, 0.7036, 0.5093], ["O", 0.7699, 0.8056, 0.4486], ["O", 0.9541, 0.3765, 0.4736], ["O", 0.8616, 0.7463, 0.6182], ["B", 0.4546, 0.7846, 0.8182], ["O", 0.3641, 0.0853, 0.8639], ["B", 0.9213, 0.942, 0.6915]]}, "definitions": "The barrier for holes is the channel's valence edge less the insulator's, and that for electrons is the insulator's conduction edge less the channel's. By our own rule, the glass's valence edge passes over one filled level for every 20 anions, which in oxides usually puts it 0.2 to 0.7 eV under the highest, and with nitrogen can put it further. Its conduction edge passes over up to as many empty levels that are spread over fewer than ten atoms.", "run_times": ["r²SCAN and HSE06 on the channel's crystal in our DFT code (8 atoms): 279 s on 16 vCPUs (AMD EPYC).", "melt, quench and vibrations of the glass with PET-MAD, 6 runs (130 atoms): 2,050 to 2,421 s each on 4 vCPUs (Intel Xeon).", "r²SCAN relaxation of the glass in our DFT code, 6 runs (130 atoms): 234 to 874 s each on 16 vCPUs (AMD EPYC).", "levels of the glass in our DFT code, once with HSE06 and twice with dielectric-dependent PBE0, 6 runs (130 atoms): 256 to 439 s each on 16 vCPUs (AMD EPYC).", "melt and quench of the insulator on the channel with PET-MAD, 10 runs (276 atoms): 1,134 to 2,236 s each on 16 vCPUs (AMD EPYC).", "r²SCAN relaxation of the stack in our DFT code, 10 runs (276 atoms): 348 to 703 s each on 16 vCPUs (AMD EPYC, Intel Xeon)."]}